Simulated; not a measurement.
{"material": "amorphous Ge₂₈Si₁₇Te₂₉Se₂₆", "nominal_atomic_percent": {"Ge": 28.0, "Se": 26.0, "Si": 17.0, "Te": 29.0}, "how_its_cells_were_made": "A learned potential (a NEP) cooled 6 melts of about 100 atoms (starting temperature 1200 K) at 0.7 K/ps, under 0.3 GPa, and another, PET-MAD, annealed them. VASP, in r²SCAN+rVV10 without spin, then relaxed each glass's atoms and volume at 0 K. The melts were cooled under a load, which was chosen to bring six trial glasses near their measured densities. So fast a quench leaves more disorder than a real glass has, and the composition may really crystallise or unmix.", "cell": "Number 1 of 6. One cell's values scatter about the glass's.", "atoms_in_the_cell": {"Ge": 28, "Se": 26, "Si": 17, "Te": 29}, "structure": {"method": "A learned potential's quench, last relaxed in r²SCAN+rVV10 by our DFT code.", "cubic_cell_side_angstrom": 14.419, "positions_angstrom": {"Ge": [[3.96, 8.21, 11.76], [12.0, 11.64, 10.53], [6.28, 1.4, 5.05], [3.11, 4.98, 12.95], [6.47, 14.4, 13.95], [10.55, 0.81, 9.8], [10.9, 3.39, 9.69], [12.92, 10.7, 8.45], [10.64, 9.31, 7.87], [0.07, 10.37, 13.5], [6.4, 7.54, 3.11], [6.57, 3.75, 0.29], [9.17, 0.92, 11.96], [6.91, 6.13, 1.1], [7.02, 5.08, 6.22], [10.81, 4.84, 5.98], [9.92, 8.76, 2.06], [6.66, 7.74, 13.69], [1.64, 8.68, 0.09], [1.04, 13.66, 10.16], [3.86, 7.77, 3.38], [3.85, 3.99, 7.59], [5.02, 1.32, 12.37], [0.88, 10.05, 8.87], [12.27, 10.05, 12.4], [9.1, 7.8, 13.07], [13.34, 2.78, 12.56], [9.53, 13.06, 7.57]], "Se": [[5.31, 2.09, 8.33], [14.27, 4.68, 13.92], [10.57, 4.64, 11.78], [3.37, 14.08, 6.25], [3.56, 13.6, 9.94], [9.92, 10.96, 5.86], [3.01, 6.8, 5.39], [5.45, 12.58, 0.77], [6.86, 8.96, 6.59], [11.8, 4.17, 2.33], [8.62, 3.37, 8.84], [8.96, 7.27, 9.32], [11.83, 12.24, 3.13], [6.04, 12.04, 4.53], [7.49, 9.45, 2.21], [5.29, 0.88, 2.93], [10.29, 0.98, 14.11], [8.64, 13.59, 2.5], [0.89, 13.32, 3.87], [3.43, 3.93, 10.63], [14.24, 5.42, 4.85], [1.49, 1.85, 8.28], [14.13, 4.09, 10.59], [14.12, 12.48, 0.26], [8.05, 2.85, 1.88], [12.88, 1.73, 5.1]], "Si": [[5.64, 13.71, 6.08], [1.52, 2.75, 10.41], [5.25, 8.09, 8.01], [3.1, 8.3, 7.11], [8.36, 0.78, 0.87], [6.35, 13.34, 2.69], [1.08, 4.49, 3.16], [12.08, 11.44, 5.27], [13.91, 3.77, 1.52], [0.13, 1.05, 3.62], [10.16, 6.82, 11.08], [3.51, 0.7, 8.29], [8.86, 3.59, 6.62], [7.49, 7.2, 5.24], [12.49, 3.95, 4.48], [14.01, 11.98, 2.49], [0.25, 9.77, 3.09]], "Te": [[5.29, 9.64, 9.99], [2.55, 10.74, 6.94], [9.55, 11.18, 9.63], [4.77, 9.49, 13.92], [12.32, 4.91, 8.05], [2.18, 2.45, 4.13], [4.12, 2.8, 0.12], [13.8, 8.04, 1.48], [5.55, 6.05, 12.0], [13.4, 9.26, 5.22], [2.86, 5.86, 1.86], [5.95, 5.65, 8.54], [2.8, 10.14, 3.07], [1.33, 7.44, 8.65], [9.55, 6.28, 0.83], [10.0, 7.23, 4.92], [12.34, 14.04, 11.4], [5.2, 3.84, 4.9], [1.43, 7.45, 12.15], [13.11, 12.92, 7.07], [10.0, 10.16, 13.79], [7.27, 2.94, 12.23], [7.76, 13.18, 12.04], [12.52, 7.83, 11.07], [14.04, 1.29, 1.21], [1.56, 11.16, 11.33], [6.8, 12.95, 8.13], [8.9, 1.57, 5.14], [1.32, 1.1, 12.31]]}}, "density": {"method": "The volume that VASP's r²SCAN+rVV10 gave after the learned potential's quench.", "known_error": "It was about 4% under the measured density in 32 chalcogenide glasses and films.", "g_per_cm3": 4.58}, "thermal_conductivity": {"method": "Calculated by the harmonic theory of Allen and Feldman, in r²SCAN+rVV10 without spin, by our plane-wave PAW DFT code. That relaxed the cell's atoms again at its volume, to 0.003 eV/Å, and found its force constants by perturbation theory, at 300 eV and Γ. They were interpolated to 4×4×4 wavevectors, with the long-ranged forces of the Born charges. A mode's diffusivity sums its couplings to the others by the heat flux, and we gave that sum's delta function a Gaussian's standard deviation of 0.42 meV, which is four spacings of the lower half of the modes. The modes have Bose–Einstein statistics, and the structure is frozen at every temperature. Anharmonicity, the long free paths of sound waves, any electrons' heat and a film's interfaces are left out.", "known_error": "It usually reads low, and it failed its check on changes. For about 35 chalcogenide glasses and films at room temperature, it gave a median of about 0.75 of the measured value, and 0.6 to 1.15 for eight in ten. Most bulk selenides read about 0.7, as did Ge₂Sb₂Te₅, the best-measured film, while one laboratory's films and two Te-rich glasses mostly read high. It followed the changes among bulk Ge–Ga–Se glasses, but among like tellurides it did worse than assuming none. Other temperatures are unchecked, and many such glasses soften or crystallise below 600 K.", "at_300_k_w_per_m_k": 0.15, "along_x_y_and_z_at_300_k_w_per_m_k": [0.142, 0.128, 0.181], "by_temperature_w_per_m_k": {"100 K": 0.136, "150 K": 0.144, "200 K": 0.147, "250 K": 0.149, "300 K": 0.15, "400 K": 0.151, "500 K": 0.152, "600 K": 0.152}}, "dielectric_response": {"method": "Perturbation theory in r²SCAN+rVV10 by our DFT code, on one shifted k-point, with the ions' part from the harmonic modes at Γ. One soft mode can dominate that part in a cell.", "known_error": "These weren't checked against measurements, and defect levels in a quenched cell's gap can inflate them. In 99 chalcogenide cells the electronic constant was a median 6% above that of a method in VASP, and the static one 9%. In this cell, the program warned that the k-points may be too few for this response.", "electronic_dielectric_constant": 10.4, "static_dielectric_constant": 16.6, "mean_born_charges_e": {"Ge": 1.7, "Se": -1.81, "Si": 2.02, "Te": -1.2}}, "run_times": ["r²SCAN+rVV10 relaxation, perturbation theory with a field and Allen–Feldman sums in our DFT code (100 atoms): 974 s on 16 vCPUs (AMD EPYC)."]}